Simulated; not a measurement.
{"formula": "SrZnSn", "space_group": "P6_3/mmc", "property": "Mössbauer parameters", "of": {"nucleus": "119Sn"}, "method": {"name": "r²SCAN", "program": "dft", "known_error": "In our tests its isomer shifts missed 27 measured ones by 0.12 mm/s on average, and its splittings were typically a quarter off, and too large for tin(II)."}, "notes": ["The parameters are for atoms at rest. The splitting has the sign of eQVzz, for the excited nucleus's tabulated quadrupole moment Q of −132 mb (Stone, IAEA, INDC(NDS)-0833, 2021).", "The isomer shift is against CaSnO₃ or SnO₂, from the density at the nucleus by a straight line that is fitted to measured shifts. How well it ranks similar crystals hasn't been tested.", "Spin–orbit coupling is left out, which can move the gradients at and beside Sn. In our tests it moved some heavy elements' by next to nothing, and Bi's in Bi₂Se₃ by over half."], "caution": "The crystal's structure or ground state is in some doubt; see the notes after the results.", "values": {"sites": {"Sn": {"isomer_shift_mm_per_s": 1.75, "quadrupole_splitting_mm_per_s": 0.36, "Vzz_1e21_V_per_m2": -4.36, "asymmetry": 0, "Vzz_axis": "along c"}}}, "structure": {"cell": {"a": 4.605, "c": 9.217}, "sites": [["Sr", "2a", 0, 0, 0], ["Zn", "2c", "1/3", "2/3", 0.25], ["Sn", "2d", "1/3", "2/3", 0.75]], "relaxed_in": "r²SCAN", "starting_structure": "a calculated one from the Materials Project"}, "ground_state": {"method": "r²SCAN", "program": "dft", "energy_above_hull_meV_per_atom": 0, "magnetic_order": "none"}, "notes_on_the_results": {"notes": ["By Löwdin's projections, Sn's valence shell holds 1.43 s and 3.72 p electrons, of which the p orbital along the axis of Vzz holds 1.31 electrons, and the two across it 1.21 each on average. These counts move charge from anions to cations, so they compare only between sites with like neighbours, and to about 0.03 electron. So small an imbalance says little about the gradient. In a few test crystals an s electron was worth about +3.6 mm/s of shift, and a p electron −0.4.", "The remaining notes are on the crystal's structure and ground state.", "Learned potentials relaxed some other structures of this formula and put them higher, and DFT didn't calculate them, so one may still be lower."]}, "run_times": {"this_property": ["r²SCAN single point with electric field gradients (6 atoms, 2,916 k-points): 8 s on 16 vCPUs (Intel Xeon).", "r²SCAN single point with electric field gradients (6 atoms, 1,372 k-points): 9 s on 4 vCPUs (AMD EPYC).", "r²SCAN single point (6 atoms, 726 k-points): 14 s on 4 vCPUs (AMD EPYC).", "Together these used 3.7 vCPU-minutes."]}}